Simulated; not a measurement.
{"film": "amorphous In–Ga–Zn oxide (In:Ga:Zn = 2:1:3)", "defect": "one added H", "series": "Added H atoms in amorphous In–Ga–Zn oxide (In:Ga:Zn = 2:1:3), from site to site", "method": "Plane-wave PAW DFT in our DFT code, at the one k-point (¼, ¼, ¼) and at the film's own fixed lattice. r²SCAN found the structures, with the middle of a smooth cutoff at 330 eV in the searches and then at 540 eV. HSE06, DD-PBE0 and HISS are single points at those structures, at 510 eV. DD-PBE0 has 1/ε∞ = 0.26 of exact exchange, by the film's calculated ε∞, and HISS is a double range-separated hybrid. An even number of electrons was relaxed without spin, and then tested for a lower magnetic state in r²SCAN, but in the hybrids only at saddles with a narrow gap. \"HSE06, relaxed\" is no single point, but has each structure converged again in HSE06. At each charge DFT relaxed starting structures about the site, and for a full shell that stayed there a learned potential proposed more. The lowest form at the site was taken, which needn't be the lowest in the cell. Where hops were searched, it then settled, step by step, into any lower minimum that it reaches with its electrons kept, either over less than 0.2 eV or, if that minimum is no hop away, by a way no higher than its lowest hop. Values are for the settled form unless they say otherwise. H was searched throughout one sphere, of radius 3.5 Å about an O, so its forms lie at different places. At +1 it's a hydroxyl. At −1 it was searched as H⁻ on metal, and separately as a hydroxyl beside two electrons that metals trap within 4.2 Å of the H, and a level takes the lower of those in each method unless it says otherwise. That second search mostly began by drawing two metals together as the O between them made way. It had no learned potential, hops or settling, so how fast its form arises is unknown, and charge 0 wasn't started from it. A hop moves an O or H by over 1.5 Å to another site, or changes what an H is bonded to. It keeps any trapped electrons at every minimum and saddle on its way, and in r²SCAN has a barrier back of at least 0.15 eV. Its barrier is r²SCAN's highest saddle over the start, with no zero-point energy or correction for images. Where it has several, those within 0.1 eV of that one were tested too, and some lower ones, as where its prefactor is large. Its rate adds the waiting time over any of them that lengthens the wait by a quarter or more in some method. An untested one may still be the slowest. A rate is along that one way, and counts no time in any minimum but the start. A hop's end may fall further. A single hop may be undone, so these aren't the activation energies of diffusion. Climbing-image nudged elastic bands (NEBs) ran towards the likeliest neighbouring minima. A saddle was sought at each hump, and any that converged was relaxed down both sides, until saddles, or NEBs with no hump, joined the two ends, or a few rounds had run. The lowest hops found are given, with each sort of end in turn. Rates are from harmonic transition-state theory with quantum modes and no thermal expansion, times Skodje and Truhlar's tunnelling factor for a parabolic barrier. A prefactor is one saddle's rate divided by exp(−barrier/kT), so it includes the zero-point energy, which the barrier leaves out. Every method's rate has r²SCAN's prefactor, in which any other mode within 15 cm⁻¹ of zero counts as 15. The modes are the whole cell's, at the lower cutoff. Structures and charges are r²SCAN's. In, Ga and Zn count as bonded to O within 2.65, 2.35 and 2.5 Å, and to H within 2.45, 2.2 and 2.25. A bond to O is broken or made if it passes that by 0.15 Å on both sides. Coordinates are in Å from the O, the vacant site, the H or the middle of two H.", "film's_making": "The film is modelled by 7 cubic, periodic and stoichiometric cells of 162 atoms, with no surface and no hydrogen of their own. A learned potential cooled each from a melt, at 10 K/ps from 1,900 to 700 K, at no pressure. 3 more of this film's cells were dropped for beginning to crystallise. r²SCAN relaxed the cells to zero pressure, though a cube keeps a shear stress of about 1 GPa, and aged them: it put a vacancy (neutral, and +2) or a proton at each O, or a hydride beside each metal atom, relaxed, undid that and relaxed again, and kept any form that was over 0.04 eV lower with no O–O or metal–metal bond. A wider search can still find lower ones. A sputtered or ALD film isn't made so, and its structure may differ.", "known_errors": "At 34 sites r²SCAN's search was repeated with twice the effort and another seed. Of their 50 lowest barriers, 37 stayed within 0.05 eV. The rest moved by a median of 24%, and three several-fold, mostly as the defect began in another form. At the full cutoff and with opposite finite differences, 12 hops' r²SCAN prefactors moved by 0.08 of a decade (root mean square; 20%), but the harmonic approximation itself wasn't tested. Converged again in cells eight times as large, in r²SCAN at the lower cutoff, 61 barriers moved by 0.10 eV (root mean square; 12% of their mean), and most where the defect rearranges the film widely. Nine more had saddles whose filled level lay over r²SCAN's conduction edge or within 0.3 eV of it, and at least four of those ionised. Even with their electrons kept at the defect, the nine fell by 25% on average (17% in HSE06 at those structures), and two by over 75%. At the same structures, 31 r²SCAN barriers differed in VASP by 0.05 eV (root mean square; 6%). Against the RPA at the same structures, 36 barriers of defects with H were on average 12% lower in r²SCAN, and 7 to 8% in HSE06 and DD-PBE0, while HISS's scattered by 12%. For 24 of bare vacancies, the root mean square difference was 5% in HSE06 and DD-PBE0, 10% in r²SCAN and 14% in HISS. ", "lab_check": "We found no measurement of single hops in a film, or of H⁻'s, so only H⁺'s long-range diffusion was tested. For H⁺ in crystalline In₂O₃, HSE06's diffusivity at 450 °C was 6 times the measured one, within our bar of 30 times, but its activation energy was 44% (0.21 eV) too high, which misses our bar of 25%. In amorphous InGaZnO₄, HSE06's diffusivity (a geometric mean of eight cells) was off from four measured ones by a factor of 12 (from the logarithms' root mean square), within the bar of 30, being about 12 times too low at 100 °C and 19 times too high at 400. Its activation energy was 54% (0.44 eV) over the slope through those four, which misses the bar of 25%, and the other methods' were 46 to 68% over. The search was widened after the first comparison, in which HSE06 had a factor of 14 and 61%. The four are from one study, by way of a later paper's figure, of films rich in H whose ratio we took to be 1:1:1, and don't lie on one line: deuterium's slope up to 200 °C is 0.89 eV, and H's from 300 °C is 1.29. In crystalline ZnO, where we set no bar as measured slopes disagree, HSE06's diffusivity at 300 °C was about 85 times two measured ones, which traps may lower. Models of films' anneals and transistors' drift that were built on like calculations have missed their tests against measurements.", "cell": {"atoms": "In24 Ga12 Zn36 O90", "side_Å": 12.63, "film's_density_g/cm³": 6.06}, "site": "cell 2, site 126, an O that was chosen at random, apart from its cell's others", "charges": [{"charge": "+1", "start": {"hydrogen_is": "a hydroxyl", "hydrogen": [{"nearest_O_Å": 0.97, "next_O_Å": 1.98, "between_those_O_Å": 2.53, "nearest_O's_metals": "Zn at 1.89 Å (4 O), Zn at 2.04 Å (5 O), In at 2.30 Å (6 O)", "Bader_charge_e": 0.58}]}, "search": "16 relaxations at neighbouring places, 28 NEBs and 35 saddles", "hops": [{"hop": "the proton moves to another O", "saddles_on_the_way": 2, "H_moves_Å": [2.22], "film's_change": {"furthest_move": "Ga by 1.16 Å", "move_over_0.5_Å": "2 Ga, 3 O, 1 In and 1 Zn", "bonds_broken": "2 In–O, 1 Ga–O and 1 Zn–O", "bonds_made": "1 In–O, 2 Ga–O and 1 Zn–O"}, "saddle": {"its_unstable_mode_moves_most": "H", "hydrogen": [{"nearest_O_Å": 1.214, "next_O_Å": 1.25, "between_those_O_Å": 2.46, "nearest_O's_metals": "Zn at 1.90 Å (4 O), Zn at 2.02 Å (5 O), In at 2.38 Å (5 O)", "Bader_charge_e": 0.6}], "atoms_within_3.5_Å_of_the_moving_H_xyz": "H 0.00 0.00 0.00; O 0.80 -0.42 0.81; O -0.81 0.47 -0.82; Zn -0.62 -0.67 2.06; Ga 0.10 1.97 -1.20; O 1.84 1.20 -0.86; O -1.93 -1.42 0.57; Ga 2.00 -0.68 -1.46; Zn 1.89 1.19 1.34; In -0.80 -2.54 -0.63; In -2.70 0.61 0.20; O 0.77 -2.12 -1.87; O -1.60 1.01 2.30; O -0.24 3.20 0.09; In 2.36 -2.12 1.38", "imaginary_wavenumber_cm⁻¹": 906}, "end": {"hydrogen_is": "a hydroxyl", "hydrogen": [{"nearest_O_Å": 0.965, "next_O_Å": 2.23, "between_those_O_Å": 2.77, "nearest_O's_metals": "Ga at 1.84 Å (4 O), In at 2.26 Å (6 O), In at 2.64 Å (6 O)", "Bader_charge_e": 0.59}]}, "end_over_the_start_eV": {"r²SCAN": 0.37, "HSE06": 0.31, "DD-PBE0": 0.3, "HISS": 0.22, "HSE06, relaxed": 0.31}, "barrier_eV": {"r²SCAN": 0.69, "HSE06": 0.63, "DD-PBE0": 0.64, "HISS": 0.59, "HSE06, relaxed": 0.64}, "barrier's_range_across_methods": {"eV": 0.09, "percent_of_their_mean": 15}, "zero-point_change_eV": -0.09, "rates": {"100 °C": {"prefactor_THz": 68.0, "log10_of_the_rate_per_second": {"r²SCAN": 4.6, "HSE06": 5.3, "DD-PBE0": 5.2, "HISS": 5.9, "HSE06, relaxed": 5.2}, "range_in_decades": 1.3, "H's_rate_over_D's": 4.8}, "250 °C": {"prefactor_THz": 22.0, "log10_of_the_rate_per_second": {"r²SCAN": 6.7, "HSE06": 7.2, "DD-PBE0": 7.2, "HISS": 7.7, "HSE06, relaxed": 7.2}, "range_in_decades": 0.9, "H's_rate_over_D's": 3.0}, "400 °C": {"prefactor_THz": 12.0, "log10_of_the_rate_per_second": {"r²SCAN": 8.0, "HSE06": 8.4, "DD-PBE0": 8.3, "HISS": 8.7, "HSE06, relaxed": 8.3}, "range_in_decades": 0.7, "H's_rate_over_D's": 2.4}}}, {"hop": "the proton moves to another O", "saddles_on_the_way": 3, "H_moves_Å": [2.41], "film's_change": {"furthest_move": "Ga by 1.03 Å", "move_over_0.5_Å": "2 Ga, 1 O, 1 In and 1 Zn", "bonds_broken": "2 In–O, 1 Ga–O and 1 Zn–O", "bonds_made": "2 Ga–O and 1 Zn–O"}, "saddle": {"its_unstable_mode_moves_most": "H", "hydrogen": [{"nearest_O_Å": 1.137, "next_O_Å": 1.29, "between_those_O_Å": 2.42, "nearest_O's_metals": "Zn at 1.94 Å (4 O), Ga at 2.22 Å (5 O), In at 2.30 Å (6 O), Zn at 2.31 Å (5 O)", "Bader_charge_e": 0.6}], "atoms_within_3.5_Å_of_the_moving_H_xyz": "H 0.00 0.00 0.00; O 0.22 1.11 -0.06; O -0.08 -1.27 0.21; In 2.05 -0.04 0.72; Zn -1.32 1.46 1.07; In -1.70 -0.65 -1.62; Zn -0.79 -1.48 2.03; Ga 1.13 1.18 -2.08; O -0.02 -0.24 -2.68; O -2.59 0.65 -0.36; O 2.43 0.12 -1.26; O 1.10 -0.06 2.52; O -2.02 0.07 2.29; Zn -0.08 -3.07 -0.56; Zn 1.08 3.19 0.48", "imaginary_wavenumber_cm⁻¹": 319}, "end": {"hydrogen_is": "a hydroxyl", "hydrogen": [{"nearest_O_Å": 0.973, "next_O_Å": 1.83, "between_those_O_Å": 2.75, "nearest_O's_metals": "Zn at 1.98 Å (5 O), Zn at 1.98 Å (4 O), In at 2.50 Å (5 O)", "Bader_charge_e": 0.58}]}, "end_over_the_start_eV": {"r²SCAN": 0.4, "HSE06": 0.35, "DD-PBE0": 0.35, "HISS": 0.29}, "barrier_eV": {"r²SCAN": 0.7, "HSE06": 0.68, "DD-PBE0": 0.69, "HISS": 0.69, "HSE06, relaxed": 0.7}, "barrier's_range_across_methods": {"eV": 0.02, "percent_of_their_mean": 3}, "zero-point_change_eV": -0.1, "other_saddles_that_slow_it": [{"over_r²SCAN's_highest_eV": {"r²SCAN": 0.0, "HSE06": -0.03, "DD-PBE0": -0.03, "HISS": -0.08}, "imaginary_wavenumber_cm⁻¹": 114, "zero-point_change_eV": -0.02, "prefactor_THz": {"100 °C": 3.3, "250 °C": 2.9, "400 °C": 2.6}}], "rates": {"100 °C": {"prefactor_THz": 84.0, "log10_of_the_rate_per_second": {"r²SCAN": 3.1, "HSE06": 3.6, "DD-PBE0": 3.6, "HISS": 4.1, "HSE06, relaxed": 3.3}, "range_in_decades": 0.9, "H's_rate_over_D's": 1.3}, "250 °C": {"prefactor_THz": 35.0, "log10_of_the_rate_per_second": {"r²SCAN": 5.7, "HSE06": 6.0, "DD-PBE0": 6.0, "HISS": 6.4, "HSE06, relaxed": 5.9}, "range_in_decades": 0.6, "H's_rate_over_D's": 1.3}, "400 °C": {"prefactor_THz": 21.0, "log10_of_the_rate_per_second": {"r²SCAN": 7.2, "HSE06": 7.4, "DD-PBE0": 7.4, "HISS": 7.7, "HSE06, relaxed": 7.3}, "range_in_decades": 0.5, "H's_rate_over_D's": 1.2}}, "notes": ["At the end, relaxing in HSE06 led to another structure, with a move of 0.7 Å, so that has no value.", "Its rates, and H's over D's (in r²SCAN), count the other saddle given too, while the barrier and the prefactor beside them are those of r²SCAN's highest alone. A height over it is from single points at both saddles, as the search left them, with spin tested only at a narrow gap. Relaxed HSE06 takes HSE06's."]}, {"hop": "the proton moves to another O", "saddles_on_the_way": 4, "at_the_highest": "H turns on its O", "H_moves_Å": [3.71], "film's_change": {"furthest_move": "Ga by 1.05 Å", "move_over_0.5_Å": "2 Ga, 1 O and 1 Zn", "bonds_broken": "1 In–O, 1 Ga–O and 1 Zn–O", "bonds_made": "1 Ga–O and 1 Zn–O"}, "saddle": {"its_unstable_mode_moves_most": "H", "hydrogen": [{"nearest_O_Å": 0.972, "next_O_Å": 2.0, "between_those_O_Å": 2.72, "nearest_O's_metals": "Zn at 1.94 Å (4 O), Zn at 2.04 Å (5 O), In at 2.58 Å (5 O)", "Bader_charge_e": 0.54}], "atoms_within_3.5_Å_of_the_moving_H_xyz": "H 0.00 0.00 0.00; O -0.01 0.80 -0.55; Zn -1.70 0.95 0.38; O -0.08 -1.92 -0.54; In 1.86 -0.94 -0.15; O 1.05 -0.66 1.71; Zn -0.89 -2.12 1.26; O -2.14 -0.58 1.52; Zn 1.02 2.53 -0.19; O -2.73 0.05 -1.13; In -1.55 -1.19 -2.23; Zn 0.82 1.00 2.67; O 2.38 -0.47 -2.01; O 0.44 2.67 1.73; O 2.83 1.54 0.13; Ga 1.30 0.62 -3.03; O 0.82 2.42 -2.38", "imaginary_wavenumber_cm⁻¹": 520}, "end": {"hydrogen_is": "a hydroxyl", "hydrogen": [{"nearest_O_Å": 0.974, "next_O_Å": 2.11, "between_those_O_Å": 3.06, "nearest_O's_metals": "Zn at 2.02 Å (4 O), In at 2.17 Å (5 O), In at 2.22 Å (5 O)", "Bader_charge_e": 0.58}]}, "end_over_the_start_eV": {"r²SCAN": 0.53, "HSE06": 0.52, "DD-PBE0": 0.52, "HISS": 0.47, "HSE06, relaxed": 0.53}, "barrier_eV": {"r²SCAN": 1.01, "HSE06": 0.99, "DD-PBE0": 0.99, "HISS": 0.97, "HSE06, relaxed": 0.99}, "barrier's_range_across_methods": {"eV": 0.04, "percent_of_their_mean": 4}, "zero-point_change_eV": -0.01, "other_saddles_that_slow_it": [{"over_r²SCAN's_highest_eV": {"r²SCAN": 0.0, "HSE06": -0.03, "DD-PBE0": -0.03, "HISS": -0.12}, "imaginary_wavenumber_cm⁻¹": 177, "zero-point_change_eV": -0.05, "prefactor_THz": {"100 °C": 22.0, "250 °C": 13.0, "400 °C": 9.3}}], "rates": {"100 °C": {"prefactor_THz": 11.0, "log10_of_the_rate_per_second": {"r²SCAN": -0.8, "HSE06": -0.4, "DD-PBE0": -0.4, "HISS": -0.1, "HSE06, relaxed": -0.3}, "range_in_decades": 0.7, "H's_rate_over_D's": 1.6}, "250 °C": {"prefactor_THz": 11.0, "log10_of_the_rate_per_second": {"r²SCAN": 3.0, "HSE06": 3.4, "DD-PBE0": 3.3, "HISS": 3.6, "HSE06, relaxed": 3.4}, "range_in_decades": 0.6, "H's_rate_over_D's": 1.5}, "400 °C": {"prefactor_THz": 11.0, "log10_of_the_rate_per_second": {"r²SCAN": 5.1, "HSE06": 5.4, "DD-PBE0": 5.4, "HISS": 5.7, "HSE06, relaxed": 5.4}, "range_in_decades": 0.6, "H's_rate_over_D's": 1.5}}, "notes": ["Its rates, and H's over D's (in r²SCAN), count the other saddle given too, while the barrier and the prefactor beside them are those of r²SCAN's highest alone. A height over it is from single points at both saddles, as the search left them, with spin tested only at a narrow gap. Relaxed HSE06 takes HSE06's."]}]}, {"charge": "−1", "start": {"hydrogen_is": "H on metal", "hydrogen": [{"nearest_O_Å": 2.417, "its_metals": "Ga at 1.58 Å (3 O), Ga at 1.97 Å (5 O)", "Bader_charge_e": -0.44}]}, "search": "22 relaxations at neighbouring places, 14 NEBs and 18 saddles", "ionising": "It can give electrons to the conduction band, as it becomes a hydroxyl. In r²SCAN the lowest such way found has its top 0.91 eV over the start. That is only an upper bound, and has no rate, since the band lies well over its true edge at this k-point. That way is lower than any hop that was found at this charge, so in r²SCAN it would probably ionise first.", "hops": [{"hop": "H moves among the metals", "saddles_on_the_way": 1, "H_moves_Å": [3.32], "film's_change": {"furthest_move": "O by 1.44 Å", "move_over_0.5_Å": "8 O and 1 Zn", "bonds_broken": "2 In–O and 2 Zn–O", "bonds_made": "1 Ga–O and 2 Zn–O"}, "saddle": {"its_unstable_mode_moves_most": "H", "hydrogen": [{"nearest_O_Å": 2.346, "its_metals": "Zn at 1.73 Å (4 O)", "Bader_charge_e": -0.43}], "atoms_within_3.5_Å_of_the_moving_H_xyz": "H 0.00 0.00 0.00; Zn 0.12 -1.27 -1.18; Ga 2.05 -0.23 0.86; O -1.44 1.80 0.43; O 1.28 -1.97 0.52; O 2.18 0.00 -1.08; O -0.35 0.92 -2.41; Ga 0.20 2.51 0.75; O -1.48 -2.14 -0.37; In -2.20 0.84 -1.38; In -0.48 -2.29 1.51; O 1.90 1.75 1.20; Zn 1.60 1.74 -1.71; O -1.49 -0.81 2.48; O 1.38 -0.08 2.87; O -3.38 0.06 0.31; O 0.58 3.25 -0.92; In -2.48 1.09 2.10", "imaginary_wavenumber_cm⁻¹": 235}, "end": {"hydrogen_is": "H on metal", "hydrogen": [{"nearest_O_Å": 2.436, "its_metals": "Zn at 1.61 Å (4 O), In at 1.77 Å (5 O)", "Bader_charge_e": -0.41}]}, "end_over_the_start_eV": {"r²SCAN": -0.1, "HSE06": -0.09, "DD-PBE0": -0.09, "HISS": -0.1, "HSE06, relaxed": -0.15}, "barrier_eV": {"r²SCAN": 1.07, "HSE06": 1.03, "DD-PBE0": 1.04, "HISS": 1.11, "HSE06, relaxed": 1.03}, "barrier's_range_across_methods": {"eV": 0.08, "percent_of_their_mean": 8}, "zero-point_change_eV": -0.06, "rates": {"100 °C": {"prefactor_THz": 44.0, "log10_of_the_rate_per_second": {"HSE06": -0.2, "DD-PBE0": -0.4, "HISS": -1.3, "HSE06, relaxed": -0.3}, "range_in_decades": 1.1, "H's_rate_over_D's": 1.6}, "250 °C": {"prefactor_THz": 31.0, "log10_of_the_rate_per_second": {"HSE06": 3.6, "DD-PBE0": 3.5, "HISS": 2.8, "HSE06, relaxed": 3.6}, "range_in_decades": 0.8, "H's_rate_over_D's": 1.4}, "400 °C": {"prefactor_THz": 26.0, "log10_of_the_rate_per_second": {"HSE06": 5.7, "DD-PBE0": 5.6, "HISS": 5.1, "HSE06, relaxed": 5.7}, "range_in_decades": 0.6, "H's_rate_over_D's": 1.3}}, "notes": ["At the saddle, in r²SCAN, the highest filled level lies over the conduction edge or within 0.3 eV of it, so in a larger cell the band may take its electrons."]}, {"hop": "H moves among the metals", "saddles_on_the_way": 1, "H_moves_Å": [3.8], "film's_change": {"furthest_move": "O by 1.02 Å", "move_over_0.5_Å": "3 O", "bonds_broken": "1 In–O and 1 Zn–O", "bonds_made": "1 Ga–O and 1 Zn–O"}, "saddle": {"its_unstable_mode_moves_most": "H", "hydrogen": [{"nearest_O_Å": 2.289, "its_metals": "Zn at 1.64 Å (4 O)", "Bader_charge_e": -0.39}], "atoms_within_3.5_Å_of_the_moving_H_xyz": "H 0.00 0.00 0.00; Zn 1.09 1.12 -0.52; Zn -0.95 -1.92 -0.76; O -1.58 -0.12 -1.65; O 2.35 -0.43 0.10; O 0.57 -2.14 1.34; Ga -0.39 1.87 1.81; O -1.92 0.95 1.60; Ga 1.75 -0.76 1.87; O -0.15 2.68 0.15; O 1.35 1.14 2.27; In -3.00 0.26 -0.17; Ga -0.52 0.70 -2.91; O -2.25 -2.10 0.66; O 1.09 1.65 -2.53", "imaginary_wavenumber_cm⁻¹": 203}, "end": {"hydrogen_is": "H on metal", "hydrogen": [{"nearest_O_Å": 2.427, "its_metals": "Zn at 1.76 Å (5 O), Zn at 1.76 Å (4 O), Zn at 1.84 Å (5 O)", "Bader_charge_e": -0.45}]}, "end_over_the_start_eV": {"r²SCAN": -0.17, "HSE06": -0.21, "DD-PBE0": -0.21, "HISS": -0.21, "HSE06, relaxed": -0.21}, "barrier_eV": {"r²SCAN": 1.08, "HSE06": 1.06, "DD-PBE0": 1.07, "HISS": 1.08, "HSE06, relaxed": 1.06}, "barrier's_range_across_methods": {"eV": 0.02, "percent_of_their_mean": 2}, "zero-point_change_eV": -0.03, "rates": {"100 °C": {"prefactor_THz": 68.0, "log10_of_the_rate_per_second": {"HSE06": -0.5, "DD-PBE0": -0.6, "HISS": -0.8, "HSE06, relaxed": -0.5}, "range_in_decades": 0.2, "H's_rate_over_D's": 1.5}, "250 °C": {"prefactor_THz": 56.0, "log10_of_the_rate_per_second": {"HSE06": 3.5, "DD-PBE0": 3.4, "HISS": 3.3, "HSE06, relaxed": 3.5}, "range_in_decades": 0.2, "H's_rate_over_D's": 1.4}, "400 °C": {"prefactor_THz": 50.0, "log10_of_the_rate_per_second": {"HSE06": 5.7, "DD-PBE0": 5.7, "HISS": 5.6, "HSE06, relaxed": 5.7}, "range_in_decades": 0.1, "H's_rate_over_D's": 1.3}}, "notes": ["At the saddle, in r²SCAN, the highest filled level lies over the conduction edge or within 0.3 eV of it, so in a larger cell the band may take its electrons."]}]}], "note_on_the_runs": "A run of rough relaxations has up to four, with the time of all and the steps of the longest.", "run_times": ["rough r²SCAN relaxations of a search, in our DFT code, 10 runs (163 atoms): 80 to 394 s each on 8 vCPUs (AMD EPYC).", "rough r²SCAN bands, with their saddles and descents, in our DFT code, 42 runs (163 atoms): 146 to 2,169 s each on 8 vCPUs (AMD EPYC, Intel Xeon).", "r²SCAN saddle search and single point, in our DFT code, 6 runs (163 atoms): 178 to 770 s each on 8 vCPUs (AMD EPYC, Intel Xeon).", "single points in HSE06, DD-PBE0, HISS, with the search for lower states, in our DFT code, 3 runs (163 atoms): 38 to 119 s each on one H100.", "HSE06 saddle search and single point, in our DFT code (163 atoms): 29 s on one H100.", "r²SCAN relaxation and single point, in our DFT code, 5 runs (163 atoms): 169 to 454 s each on 8 vCPUs (AMD EPYC, Intel Xeon).", "single points in HSE06, DD-PBE0, HISS, with the search for lower states, in our DFT code, 7 runs (163 atoms): 486 to 3,011 s each on 16 vCPUs (AMD EPYC, Intel Xeon).", "HSE06 relaxation and single point, in our DFT code, 4 runs (163 atoms): 356 to 1,113 s each on 16 vCPUs (AMD EPYC, Intel Xeon).", "the whole cell's rough r²SCAN force constants, by finite differences, in our DFT code, 7 runs (163 atoms): 10,158 to 21,624 s each on 4 vCPUs (AMD EPYC, Intel Xeon).", "HSE06 saddle search and single point, in our DFT code, 4 runs (163 atoms): 537 to 1,471 s each on 16 vCPUs (AMD EPYC, Intel Xeon).", "HSE06 relaxation and single point, in our DFT code (163 atoms): 25 s on one H100.", "the whole cell's rough r²SCAN force constants, by finite differences, in our DFT code, 2 runs (163 atoms): 173 to 196 s each on one H100.", "single points in r²SCAN, HSE06, DD-PBE0, HISS, with the search for lower states, in our DFT code, 4 runs (163 atoms): 39 to 46 s each on one H100."]}